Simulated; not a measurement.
{"formula": "C26H40FeN2O2", "space_group": "P-1", "property": "relaxed structure and formation energy", "method": {"name": "r²SCAN+rVV10", "program": "dft", "known_error": "On molecular and organic crystals with hydrogen in our tests, none with a Hubbard U, it put 14 formation energies 0.1 eV per atom below their measured enthalpies, and made volumes 5% too small, on average. Its competing phases and elements may have used any of our builds. Put on one zero, their energies agreed within 0.13 meV per atom in nine of ten, but about one magnetic run in fifty ended in another state."}, "notes": ["The hull is built from a list of measured and predicted phases of these elements, in the same method. Most of those were relaxed by a learned potential and then loosely by DFT, which in a few left the potential's cell as it was.", "In our tests the cohesive energies of 22 transition metals missed by 0.4 eV per atom on average, and a compound carries its elements' errors in proportion.", "The formation energy leaves out zero-point energy, which matters with so much hydrogen.", "The cohesive energy is relative to free atoms, and not to free molecules.", "An organic compound can lie far above the hull and still keep, since its bonds change only over high barriers.", "The groups are judged by their atoms' distances, and leave out bonds to metals.", "A label such as H1 counts that element's sites, in the structure's order.", "The formation energy is relative to N₂ molecules, H₂ molecules, ferromagnetic bcc Fe, graphite and O₂ molecules.", "Our list of phases has no other structure of this formula, so none was compared.", "In a crystal of molecules, the gap in r²SCAN+rVV10 was typically 35 to 45% narrower than by G₀W₀ in our tests."], "values": {"formation_energy_eV_per_atom": -0.156, "energy_above_hull_meV_per_atom": 119, "cohesive_energy_eV_per_atom": 4.58, "band_gap_eV": 3.16, "gap_is_direct": true, "least_direct_gap_eV": 3.16, "density_g_per_cm3": 1.41, "volume_Å3_per_atom": 7.76, "magnetic_order": "none", "covalent_groups_of_non_metals_per_formula_unit": {"C13H20NO": 2}, "dimensions_of_bonding": 0, "is_polar": false, "nearest_neighbours_Å": {"H–C": 1.08, "C–O": 1.24, "N–C": 1.36, "C–C": 1.42, "Fe–C": 2.03}, "neighbours": {"N": "3 C (1 at 1.36 and 2 at 1.45 Å)", "H1, H2, H3, H4, H5, H6, H7, H8, H9, H10, H11, H12, H13, H14, H15, H16, H17, H18, H19 and H20": "1 C at 1.08 to 1.10 Å", "Fe": "10 C at 2.03 to 2.06 Å", "C1 and C10": "3 H at 1.09 Å and 1 C at 1.53 Å", "C2, C3, C4 and C8": "1 H at 1.08 Å, 2 C at 1.42 to 1.43 Å (C–C–C 108 to 109°) and 1 Fe at 2.03 to 2.05 Å", "C5": "3 C (2 at 1.43 and 1 at 1.51 Å) and 1 Fe at 2.06 Å", "C6 and C12": "3 H at 1.08 to 1.10 Å and 1 N at 1.45 Å", "C7": "4 C (1 at 1.51, 2 at 1.53 and 1 at 1.55 Å)", "C9 and C11": "2 H at 1.09 to 1.10 Å (106° apart) and 2 C at 1.52 to 1.55 Å (C–C–C 112 to 115°)", "C13": "1 O at 1.24 Å, 1 N at 1.36 Å (O–C–N 122°) and 1 C at 1.52 Å", "O": "1 C at 1.24 Å"}, "lowest_mixture_of_other_formulas": [{"formula": "CH4", "space_group": "I-43m", "share_of_atoms": 0.575, "formation_energy_eV_per_atom": -0.258, "structure_is_from": "the Materials Project"}, {"formula": "C", "share_of_atoms": 0.251}, {"formula": "NH3", "space_group": "P2_13", "share_of_atoms": 0.075, "formation_energy_eV_per_atom": -0.365, "structure_is_from": "the Materials Project"}, {"formula": "NH3·H2O", "space_group": "Pbca", "share_of_atoms": 0.066, "formation_energy_eV_per_atom": -0.675}, {"formula": "Fe3O4", "space_group": "Fd-3m", "share_of_atoms": 0.033, "formation_energy_eV_per_atom": -1.677, "structure_is_from": "the Materials Project"}], "energy_above_that_mixture_meV_per_atom": 119}, "structure": {"cell": {"a": 5.89, "b": 7.845, "c": 12.188, "alpha": 100.1, "beta": 93.34, "gamma": 94.69}, "sites": [["N", "2i", 0.3978, 0.1942, 0.5697], ["H", "2i", 0.0529, 0.597, 0.7202], ["H", "2i", 0.0729, 0.5705, 0.8617], ["H", "2i", 0.0477, 0.2196, 0.5331], ["H", "2i", 0.1126, 0.575, 0.2381], ["H", "2i", 0.1088, 0.0461, 0.6032], ["H", "2i", 0.1428, 0.2634, 0.6761], ["H", "2i", 0.2302, 0.213, 0.8722], ["H", "2i", 0.2114, 0.8677, 0.8054], ["H", "2i", 0.1745, 0.178, 0.3693], ["H", "2i", 0.184, 0.709, 0.0593], ["H", "2i", 0.2025, 0.3967, 0.4346], ["H", "2i", 0.2655, 0.4015, 0.0249], ["H", "2i", 0.277, 0.8574, 0.3769], ["H", "2i", 0.4557, 0.0079, 0.085], ["H", "2i", 0.4657, 0.5197, 0.1304], ["H", "2i", 0.4355, 0.753, 0.2692], ["H", "2i", 0.4874, 0.4748, 0.3139], ["H", "2i", 0.4553, 0.7405, 0.7281], ["H", "2i", 0.5071, 0.3042, 0.0691], ["H", "2i", 0.5081, 0.9751, 0.3258], ["Fe", "1a", 0, 0, 0], ["C", "2i", 0.0447, 0.4393, 0.2125], ["C", "2i", 0.0818, 0.1223, 0.8716], ["C", "2i", 0.0722, 0.9389, 0.8363], ["C", "2i", 0.1366, 0.837, 0.0925], ["C", "2i", 0.1513, 0.1365, 0.1502], ["C", "2i", 0.161, 0.1804, 0.5956], ["C", "2i", 0.2411, 0.3256, 0.1873], ["C", "2i", 0.2799, -0.0038, 0.1058], ["C", "2i", 0.2984, 0.2922, 0.3943], ["C", "2i", 0.3778, 0.391, 0.0973], ["C", "2i", 0.4064, 0.3414, 0.2926], ["C", "2i", 0.4458, 0.8502, 0.3462], ["C", "2i", 0.4765, 0.253, 0.4795], ["O", "2i", 0.3172, 0.7294, 0.5341]], "relaxed_in": "r²SCAN+rVV10", "before_relaxation": {"source": "a measured one from the Crystallography Open Database", "space_group": "P-1", "cell": {"a": 6.001, "b": 8.113, "c": 12.399, "alpha": 99.19, "beta": 94.36, "gamma": 93.36}, "sites": [["N", "2i", 0.3912, 0.21, 0.5658], ["H", "2i", 0.0458, 0.6096, 0.7411], ["H", "2i", 0.0589, 0.5818, 0.8662], ["H", "2i", 0.0649, 0.228, 0.5279], ["H", "2i", 0.0973, 0.544, 0.2252], ["H", "2i", 0.1154, 0.0823, 0.5974], ["H", "2i", 0.1387, 0.2736, 0.6565], ["H", "2i", 0.183, 0.196, 0.867], ["H", "2i", 0.1827, 0.8824, 0.81], ["H", "2i", 0.1877, 0.1868, 0.3644], ["H", "2i", 0.196, 0.7392, 0.0685], ["H", "2i", 0.2022, 0.381, 0.417], ["H", "2i", 0.2689, 0.3826, 0.0279], ["H", "2i", 0.3014, 0.8335, 0.3756], ["H", "2i", 0.4325, 0.0126, 0.086], ["H", "2i", 0.4389, 0.4915, 0.1218], ["H", "2i", 0.45, 0.7477, 0.2834], ["H", "2i", 0.4636, 0.4487, 0.3047], ["H", "2i", 0.4803, 0.7416, 0.729], ["H", "2i", 0.4864, 0.3027, 0.0745], ["H", "2i", 0.4974, 0.9422, 0.333], ["Fe", "1a", 0, 0, 0], ["C", "2i", 0.0393, 0.4273, 0.2016], ["C", "2i", 0.0614, 0.1167, 0.8694], ["C", "2i", 0.0607, 0.9407, 0.8375], ["C", "2i", 0.1499, 0.8473, 0.0947], ["C", "2i", 0.1523, 0.1344, 0.1468], ["C", "2i", 0.1588, 0.1975, 0.5888], ["C", "2i", 0.2352, 0.3168, 0.1814], ["C", "2i", 0.2823, 0.0008, 0.1045], ["C", "2i", 0.2911, 0.2883, 0.3866], ["C", "2i", 0.3695, 0.379, 0.0934], ["C", "2i", 0.3964, 0.3322, 0.2867], ["C", "2i", 0.4516, 0.8318, 0.3497], ["C", "2i", 0.466, 0.2569, 0.4748], ["O", "2i", 0.3337, 0.7299, 0.5378]]}}, "measured": ["Measured at 198 K: a = 6.001 Å, b = 8.113 Å, c = 12.399 Å, α = 99.19°, β = 94.36° and γ = 93.36° (Journal of the Chemical Society, Dalton Transactions, 2002; COD 7702296). The relaxed volume is 7.0% smaller. In the measured cell, the relaxed fractional coordinates put every atom but H within 0.18 Å of its measured place, and every H within 0.32 Å. A measured place of H is often rough, above all where it was found with X-rays, which hardly see H and put it too near the atom that it is bonded to."], "notes_on_the_results": {"notes": ["DFT reaches this structure both by itself and after a learned potential has taken the relaxation's first steps. No distortion of lower symmetry was looked for, except any that an order of spins or orbitals brings, so the crystal may be unstable against one.", "Its volume ends 7% smaller than in the measured structure from which it began. The calculation leaves out thermal and zero-point expansion.", "The strongest bonds, judged by their lengths, form separate FeC₂₆O₂N₂H₄₀ groups, and the shortest contact between those is H–H at 2.00 Å. Between atoms other than H it is C–C at 3.28 Å.", "No moments survive from a start with parallel spins.", "The band gap is direct, at the zone-boundary point k = (0, 0.5, −0.5). The valence bands are as high at Γ, to within 0.01 eV. Here k is in the reciprocal axes of the conventional cell."]}, "run_times": {"relaxation_and_ground_state": ["The learned potential PET-OMat, first guess at the structure, which DFT may not use (71 atoms): 46 s on 4 vCPUs (AMD EPYC).", "r²SCAN+rVV10 single point, 2 runs (71 atoms, spin-polarised): 16 s (16 k-points) and 20 s (20 k-points) on 16 vCPUs (AMD EPYC).", "r²SCAN+rVV10 relaxation, 4 runs (71 atoms): from 10 s (18 k-points, 2 steps) to 36 s (16 k-points, 13 steps) on 16 vCPUs (AMD EPYC), summing to 94 s.", "r²SCAN+rVV10 single point with band energies, 3 runs (71 atoms, 18 k-points): from 11 s (bands at 15 k-points) to 30 s (bands at 53 k-points) on 16 vCPUs (AMD EPYC), summing to 70 s.", "Together these used 56 vCPU-minutes."]}}